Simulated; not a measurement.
{"formula": "Na3PS4", "space_group": "P-42_1c", "property": "the optical frequencies, with the atoms that move in each", "method": {"name": "lattice dynamics at Γ, starting from the crystal as relaxed in PBEsol", "program": "our DFT code", "run_in": "PBEsol", "as_run": ["Our DFT code calculated the vibrations at Γ by perturbation theory in PBEsol, for the relaxed crystal."], "in_general": "The harmonic frequencies at the zone centre of the primitive cell are calculated in the ground state's own method and magnetic order, for a metal or an insulator. They leave out the longitudinal shift, anharmonicity and the rest of the zone, so they can't show that a crystal is stable. Against 15 or more crystals' measurements, r²SCAN's and HSE06's highest frequency was typically 2 or 3% off, more if soft. Our DFT code gives the force constants, or VASP the forces on displaced atoms, from which our own scripts take them. The scripts impose the crystal's symmetry and the acoustic sum rule, and find the modes."}, "notes": ["Our DFT code calculated the vibrations at Γ by perturbation theory in PBEsol, for the relaxed crystal."], "structure": {"cell": {"a": 6.894, "c": 7.031}, "sites": [["Na", "2a", 0, 0, 0], ["Na", "4d", 0, 0.5, 0.0742], ["P", "2b", 0, 0, 0.5], ["S", "8e", 0.1542, 0.1908, 0.3321]], "relaxed_in": "PBEsol", "starting_structure": "a measured one from the Crystallography Open Database"}, "values": {"lowest_optical_vibration_at_Γ_in_cm⁻¹": 27, "highest_vibration_at_Γ_without_the_longitudinal_shift_in_cm⁻¹": 551}, "notes_on_the_results": {"notes": ["Optical vibrations at Γ in cm⁻¹, each with the element that has the largest share of its kinetic energy: 27 (×2, 66% Na), 68 (84% Na), 77 (×2, 61% Na), 92 (83% Na), 92 (58% S), 93 (×2, 46% S), 111 (×2, 64% S), 117 (62% S), 133 (×2, 63% S), 144 (86% S), 154 (×2, 86% Na), 155 (90% Na), 159 (×2, 77% Na), 172 (60% Na), 174 (81% Na), 180 (82% Na), 195 (×2, 73% Na), 199 (×2, 77% Na), 202 (98% S), 206 (99% S), 215 (98% S), 219 (100% S), 259 (82% S), 261 (88% S), 270 (×2, 80% S), 272 (×2, 85% S), 397 (100% S), 400 (100% S), 518 (62% P), 519 (×2, 63% P), 550 (65% P), 551 (×2, 65% P). In a polar crystal these are the transverse frequencies.", "Each element's frequency in cm⁻¹, if one of its atoms moved in every primitive cell, all in step, with the other atoms held, as a root mean square over sites and directions: Na 146, P 440 and S 259. The root mean square of all the frequencies at Γ, with the three acoustic ones as zero, is 256 cm⁻¹."]}, "run_times": {"this_calculation": ["Our DFT code, PBEsol DFPT Γ-point phonons with their ground state (16 atoms, 48 k-points): 51 s on 16 vCPUs (Intel Xeon)."]}}